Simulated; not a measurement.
{"formula": "LaYW2C3", "space_group": "Cm", "property": "orbital make-up of the electronic states", "method": {"name": "r²SCAN, with Löwdin's projections of the states", "program": "our DFT code", "known_error": "In our tests on 61 crystals, our DFT code and VASP agreed within 0.05 eV on a centre and 1 point on a share nine times in ten, but another choice of orbitals often changes a share by 10 to 60% of itself, and typically moves a centre by 0.1 eV, or by 0.3 for an early metal's d and 0.7 for a metal's p."}, "notes": ["Our DFT code projects the states on free atoms' orbitals, made orthogonal by Löwdin's method, and our own script averages over energy, so counts and shares are approximate.", "A shell's centre is the mean energy of the middle 80% of its filled states, over all its element's atoms, and its marks are the means around their 10% and 90% points. Its count includes its share of the bonds, so a formally empty shell has one too.", "Energies are from the Fermi level, and states are counted down to −12 eV, or −17 for La 5d, Y 4d, W 5d and C 2p. A shell may have gaps between its marks, so its centre is a mean and needn't be a level. Weight in a distant band can pull a mark far out, and the centre too.", "Densities of states are of both spins, and are converged to about 5%, except beside narrow peaks and in dips. Those at the Fermi level are averaged over about 0.1 eV, so beside a steep edge they take in its tail.", "The rest of the states lies in shells that aren't named, such as most elements' outer s, or in no orbital, as between the atoms. Most metals' empty p shells aren't projected on, so their neighbours' counts and shares take in part of that weight.", "The d shells of La and Y are wide enough to take in part of the neighbours' states, so their weight in the filled states and at the Fermi level can be too high.", "The f shell of La is empty in the free atom, so its count is mixed in from other states, and its weight in the filled states and at the Fermi level depends much on the projection.", "These states are calculated without spin–orbit coupling, which would split W 5d."], "structure": {"cell": {"a": 12.2, "b": 3.381, "c": 5.889, "beta": 115.15}, "sites": [["La", "2a", 0, 0, 0], ["Y", "2a", 0.2146, 0, 0.6259], ["W", "2a", 0.4436, 0, 0.4787], ["W", "2a", 0.7605, 0, 0.1225], ["C", "2a", 0.3486, 0, 0.0762], ["C", "2a", 0.6057, 0, 0.7885], ["C", "2a", 0.8526, 0, 0.5283]], "relaxed_in": "r²SCAN", "starting_structure": "a calculated one from the Open Quantum Materials Database"}, "values": {"filled_shells": {"La 5d": {"electrons_per_atom": 2.2, "centre_eV": null, "lower_mark_eV": null, "upper_mark_eV": -0.5}, "La 4f": {"electrons_per_atom": 0.2, "centre_eV": -2.1, "lower_mark_eV": -6.4, "upper_mark_eV": -0.3}, "Y 4d": {"electrons_per_atom": 2.0, "centre_eV": null, "lower_mark_eV": null, "upper_mark_eV": -0.5}, "W 5d": {"electrons_per_atom": 4.7, "centre_eV": -3.2, "lower_mark_eV": null, "upper_mark_eV": -0.6}, "C 2p": {"electrons_per_atom": 3.2, "centre_eV": -3.58, "lower_mark_eV": -5.4, "upper_mark_eV": -1.8}}, "states_at_the_fermi_level_per_eV_per_atom": 0.25, "mean_states_per_eV_per_atom_in_ranges_from_the_fermi_level": {"−1.5 to 0 eV": 0.51, "−0.3 to 0 eV": 0.31, "0 to 0.3 eV": 0.31, "0 to 1.5 eV": 0.4}, "shares_at_the_fermi_level_percent": {"W 5d": 43, "La 5d": 15, "C 2p": 14, "Y 4d": 14, "La 4f": 3, "the rest": 10}, "states_at_the_fermi_level_per_eV_per_atom_of_its_element": {"La 5d": 0.27, "La 4f": 0.053, "Y 4d": 0.24, "W 5d": 0.37, "C 2p": 0.081}}, "ground_state": {"method": "r²SCAN", "program": "our DFT code", "energy_above_hull_meV_per_atom": 44, "magnetic_order": "none"}, "notes_on_the_results": {"notes": ["Part of La 5d lies far down, among the s bands, which pull its lower mark down to −9.4 eV, and can pull its centre too, which comes out at −2.88 eV, so neither is given as a value.", "Part of Y 4d lies far down, among the s bands, which pull its lower mark down to −9.4 eV, and can pull its centre too, which comes out at −2.87 eV, so neither is given as a value.", "Part of W 5d lies far down, among the s bands, which pull its lower mark down to −8.3 eV, so that isn't given as a value.", "Within 1.5 eV of the Fermi level the density of states, per eV and atom and averaged over about 0.1 eV, is highest (0.74) at −0.75 eV. It stays above half of that from −1.53 to −0.23 eV, which reaches beyond those 1.5 eV. Within 1.5 eV of the Fermi level it is lowest (0.25) at the Fermi level."]}, "run_times": {"this_property": ["Our DFT code, r²SCAN single point with density of states (7 atoms, 847 k-points, 5,200-point k-mesh for the density of states): 73 s on 16 vCPUs (AMD EPYC)."]}}